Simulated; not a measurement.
{"formula": "BaAg2GeSeS3", "space_group": "Cm", "property": "piezoelectric response", "method": {"name": "r²SCAN+rVV10, from the Berry phases and stresses of strained cells, the Born charges and the vibrations at Γ, at 0 K, with the response to a field in r²SCAN", "program": "dft", "known_error": "In our tests of r²SCAN on three crystals like wurtzite, d₃₃ was 2 to 20% from the measured one, and a soft crystal's coefficients, or those whose electrons' and atoms' parts largely cancel, can be much further off."}, "notes": ["The remaining notes are on the crystal's structure and ground state.", "r²SCAN+rVV10 puts Cu's and Ag's filled d levels too high, so such a compound's gap is typically 0.6 to 1.1 eV too narrow, and can close."], "values": {"largest_longitudinal_e_C_per_m2": null, "largest_longitudinal_d_pC_per_N": null, "largest_shear_d_pC_per_N": null, "size_of_hydrostatic_d_pC_per_N": null, "largest_longitudinal_g_mV_m_per_N": null, "largest_thickness_coupling_k2_percent": null, "largest_shear_thickness_coupling_k2_percent": null, "largest_clamped_film_e31f_C_per_m2": null, "largest_harvesting_figure_GPa": null, "e_C_per_m2": null, "d_pC_per_N": null}, "structure": {"cell": {"a": 8.077, "b": 9.672, "c": 6.331, "beta": 129.19}, "sites": [["Ag", "4b", 0, 0.2428, 0], ["Ba", "2a", 0.5018, 0, 0.487], ["Ge", "2a", 0.0178, 0, 0.51], ["Se", "2a", 0.6597, 0, 0.1103], ["S", "2a", 0.0416, 0, 0.8787], ["S", "4b", 0.1689, 0.1897, 0.5043]], "relaxed_in": "r²SCAN+rVV10", "starting_structure": "a calculated one from the Open Quantum Materials Database"}, "ground_state": {"method": "r²SCAN+rVV10", "program": "dft", "energy_above_hull_meV_per_atom": 5, "magnetic_order": "none"}, "notes_on_the_results": {"notes": ["No reliable coefficients were found. The lowest vibration at Γ has a frequency of 16i cm⁻¹, which is within its error of zero, so the calculation can't tell whether the crystal would distort. That vibration's kinetic energy is 99% Ag."]}, "run_times": {"this_property": ["r²SCAN+rVV10 finite-difference Γ-point phonons with their ground state (8 atoms, 5×5×5 k-mesh): 2.1 min on 16 vCPUs (Intel Xeon).", "r²SCAN DFPT permittivity and Born charges with their ground state (8 atoms, 5×5×5 k-mesh, further k-points of its own for the field's response): 26 s on 16 vCPUs (AMD EPYC).", "Together these used 41 vCPU-minutes."]}}